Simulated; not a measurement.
{"property": "capture of carriers at a defect's level", "host": "Hf₀.₅Zr₀.₅O₂ in hafnia's polar orthorhombic form, with Hf and Zr in alternate (001) planes", "formula": "HfZrO4", "space_group": "Pc", "defect": "Mg on a site of Hf next to a vacancy of O", "symbol": "Mg_Hf–v_O", "level": "(+2/+1)", "lies_on": "site 2 of O's 4 kinds (2 Hf and 1 Zr at a mean 2.11 Å in the crystal)", "series": ["Capture at the levels of Mg_Hf–v_O in Hf₀.₅Zr₀.₅O₂ in hafnia's polar orthorhombic form, with Hf and Zr in alternate (001) planes", "Capture at the (+2/+1) level of Mg_Hf in Hf₀.₅Zr₀.₅O₂ in hafnia's polar orthorhombic form, with Hf and Zr in alternate (001) planes, alone and with a neighbouring defect", "Capture at the (+2/+1) level of v_O in Hf₀.₅Zr₀.₅O₂ in hafnia's polar orthorhombic form, with Hf and Zr in alternate (001) planes, alone and with a neighbouring defect"], "method": "Every value is calculated by DFT, and not measured, in our plane-wave PAW DFT code. Each is under its method's name: the screened hybrid HSE06; DD-r²SCAN, which is r²SCAN with a share of 1/ε∞ = 0.205 of unscreened exact exchange; the middle-range hybrid HISS; or plain r²SCAN, whose gap is too narrow. The cell has 144 sites, on r²SCAN's lattice, with one mean-value k-point and smooth cutoffs centred on 510 eV (HSE06 and HISS) and 540 eV (DD-r²SCAN and r²SCAN). Each charge's start came from a search of many sites, shapes and spins in r²SCAN and HSE06, on an earlier build. HSE06 relaxed those starts. To find two states that a downhill path joins, one charge's structure is then given the other charge and relaxed. Each method relaxed both states at those spins, and followed each along the line through the minima, with closed shells kept unpolarised. Lower electronic states were searched for at both minima's structures, and not at the other points. The points take a looser SCF tolerance than the default, which moved a test's energy by under 0.2 meV. Where the carrier leaves its orbital on the defect, the difference of the two curves is extended as a straight line. Levels have Kumagai and Oba's correction (Phys. Rev. B 89, 195205), and count from that method's own band edges. The ions beyond the cell are added, as a second vibration that a point charge displaces, to the relaxation energies, Huang–Rhys factors, light, barriers and cross-sections. Cross-sections follow Alkauskas, Yan and Van de Walle (Phys. Rev. B 90, 075202), on each method's anharmonic curves. All take HSE06's electron–phonon coupling with the bands within 26 meV of the edge, uncorrected for the cell's charge, and a point charge's Sommerfeld factor at HSE06's harmonic mean mass. That analysis is by our own code. There is no spin–orbit coupling, dispersion term, vibrational entropy or narrowing of the gap by vibrations.", "lab_check": {"result": "This kind missed most of the marks that were set before it was compared with measurements. Only its levels passed. The figures are HSE06's, mostly for Si, Ge and GaN, and no gate oxide or silicon nitride was checked.", "levels": "Passed in HSE06 and DD-r²SCAN, and missed in the other two. 55 of 57 were found, and missed by 0.13 eV on average (10% of the gap), and by up to 0.67. DD-r²SCAN's missed by 0.13, HISS's by 0.18 and r²SCAN's by 0.28. Differences within a host missed by 0.14 eV, which is 90% of their mean size, though those over 0.2 eV had the right sign in 93% of pairs. The only three in oxides (Ga₂O₃ and ZnO) were all about 0.4 eV too shallow (34 to 71% of their depth). HSE06's gaps of GaN and AlN are 8% too narrow, and the other hybrids' 5 to 16% too wide. Oxides' gaps may be further off.", "relaxation_energies": "Missed. 20 were too large by 0.17 eV on average (53% of the measured mean), as an offset and not a factor, and the other hybrids' were larger still. In GaN about 0.07 eV of that comes from how the measured ones are defined. Changes within a host were good to 28%, and those over 0.1 eV had the right sign in 96% of pairs. Ten phonon energies were 37% too low, largely as they leave out the ions beyond the cell.", "light": "Missed. All 16 energies were too low, by 0.45 eV on average (17%; DD-r²SCAN's missed by 12% and HISS's by 11%) and by up to 1.3 in ZnO, though changes over 0.2 eV within a host all had the right sign. Ten widths in GaN were within 11% on average, but their order was unreliable.", "cross_sections": "Missed badly. 30 of 44 got a value. The 16 that release under three times their relaxation energy were off by a median factor of 10, and by up to 10⁵. The other 14 were off by a median factor of about 6,000, and by up to 10¹⁰ or more, nearly all too low, as were all 7 at attractive centres.", "barriers": "Missed. The cross-sections' own had a value for only 11, which missed by 0.02 eV on average, or as much as their size. Of the 16 classical barriers on the curves, 8 were under 0.1 eV, and the rest were 0.12 to 2.3 eV. So a high barrier or a small cross-section here doesn't show that the real capture is slow."}, "known_error": "A random sample, of 69 levels of 25 defects, was repeated in HSE06 in a cell about twice as large, at one k-point. In gaps over 2 eV the levels moved by 0.3% of the gap on average, the relaxation energies by 1.5% of their mean and the barriers by 5% of theirs. In narrower gaps those were 1.3%, 7% and 27%, the last mostly in a few cases. Cross-sections typically moved under twofold, but at worst by over 10⁵ (in Ge). By the later, fuller set of those repeats, about one in nine distances between the minima, and one in seven Huang–Rhys factors, moved by 10% or more. Searching 26 crossings in all coordinates changed their barriers by about 20% of their mean, and lowered 5 by over 0.1 eV. In a small cell, VASP's HSE06 repeated 172 sums of the two relaxation energies to 0.3% of their mean in the wider gaps, and to 0.5% in the narrower. In one more it ended in another electronic state, and was 55% higher. A barrier that rests on an extended curve is rough. Searching 61 defects again, with three times the random moves, found a lower state at 7 of their 183 stable charges (4%).", "definitions": "Q is the mass-weighted distance along the straight line from the higher charge's minimum (x = 0) to the lower's (x = 1). A charge's relaxation energy is its energy at the other's structure above its own minimum. Its phonon energy is from the cell's curvature along Q about that minimum, and its Huang–Rhys factor counts the phonons in its relaxation. A barrier on the curves is the least classical energy at which the two states meet, with the carrier at its band's edge. Tunnelling or a crossing off the line can make a real activation energy far lower, and a repulsive centre's field adds to it. Marcus's is (released − λ)²/4λ, for the mean relaxation energy λ, where the two are within twofold. A capture is inverted if it releases more than the final charge's relaxation energy. Light's energies are vertical ones, between the level and that band's edge. They're given where they lie in the gap and both charges keep the carrier on the defect, and don't show that it glows. A width is at half height, for a Gaussian. It takes one vibration along the line for all those in the cell, and so is narrower than they would give wherever soft and stiff ones both take part. A cross-section is for direct capture by many phonons alone, into one final structure, and is the coefficient over √(3kT/m), with the density-of-states mass. It leaves out capture through excited or hydrogen-like states, other vibrations, Auger capture and light, so a real one can be far larger. The carrier is taken to be in its band, though many oxides trap holes by themselves. A host's atom between the sites, with an empty site beside it, has sometimes just swung aside by about 1 Å, with its bonds whole. A small v is a vacancy.", "notes_with_values_in_HSE06_unless_they_name_another_method": ["In this host HSE06 traps a hole with no defect, about 0.35 eV from its band's edge. So a defect binds one only by as much as its level is deeper than that.", "Some of these results are doubtful; see the notes after them."], "band_gap_eV": {"HSE06": 5.62, "DD-r²SCAN": 6.33, "HISS": 6.49, "r²SCAN": 4.47}, "level_above_valence_band_eV": {"HSE06": 1.32, "DD-r²SCAN": 1.4, "HISS": 1.77, "r²SCAN": 0.25}, "distance_between_the_minima_u½Å": {"HSE06": 6.23, "DD-r²SCAN": 6.27, "HISS": 6.47, "r²SCAN": 6.06}, "longest_move_of_an_atom_Å": {"HSE06": 0.83, "DD-r²SCAN": 0.82, "HISS": 0.86, "r²SCAN": 0.8}, "part_of_each_relaxation_energy_from_ions_beyond_the_cell_eV": 0.29, "states": [{"charge": 2, "net_spin_μB": 0, "structure_in_HSE06": "One Mg lies on a 7-fold site of Hf, with 6 O at 2.05 to 2.30 Å. A 3-fold site of O is empty, 2.31 Å from the Mg. Of the host's other atoms, these have drawn together: O–Zr from 3.23 to 2.63 Å and O–O from 2.73 to 1.45 Å. Of the host's other atoms, these have drawn apart: O–Zr from 2.16 to 3.27 Å.", "relaxation_is_a_rough_one_from_an_extended_curve_in": "HSE06, DD-r²SCAN and r²SCAN", "relaxation_energy_eV": {"HSE06": 2.79, "DD-r²SCAN": 2.84, "HISS": 3.58, "r²SCAN": 2.17}, "phonon_energy_meV": {"HSE06": 64, "DD-r²SCAN": 65, "HISS": 70, "r²SCAN": 57}, "Huang_Rhys_factor": {"HSE06": 42.0, "DD-r²SCAN": 43.0, "HISS": 51.0, "r²SCAN": 36.0}}, {"charge": 1, "net_spin_μB": 1, "structure_in_HSE06": "One Mg lies 0.31 Å from a 7-fold site of Hf, with 6 O at 2.05 to 2.31 Å. A 3-fold site of O is empty, 2.35 Å from the Mg.", "relaxation_is_a_rough_one_from_an_extended_curve_in": "HSE06, DD-r²SCAN and r²SCAN", "relaxation_energy_eV": {"HSE06": 4.37, "DD-r²SCAN": 4.57, "HISS": 4.51, "r²SCAN": 4.05}, "phonon_energy_meV": {"HSE06": 27, "DD-r²SCAN": 29, "HISS": 30, "r²SCAN": 26}, "Huang_Rhys_factor": {"HSE06": 150.0, "DD-r²SCAN": 150.0, "HISS": 140.0, "r²SCAN": 150.0}}], "electron_capture": {"reaction": "Mg_Hf–v_O(+2) + e⁻ → Mg_Hf–v_O(+1)", "centre": "attractive", "energy_released_eV": {"HSE06": 4.3, "DD-r²SCAN": 4.94, "HISS": 4.72, "r²SCAN": 4.21}, "barrier_rests_on_an_extended_curve_in": "HSE06, DD-r²SCAN, HISS and r²SCAN", "barrier_on_the_curves_eV": {"HSE06": 0.0, "DD-r²SCAN": "0.0 to 0.1, by where the extension begins", "HISS": 0.01, "r²SCAN": 0.0}, "Marcus's_barrier_eV": {"HSE06": 0.04, "DD-r²SCAN": 0.1, "HISS": 0.03, "r²SCAN": 0.1}, "emitted_light_eV": {"HISS": 0.21}, "no_cross_section": "No usable electron–phonon coupling was obtained."}, "hole_capture": {"reaction": "Mg_Hf–v_O(+1) + h⁺ → Mg_Hf–v_O(+2)", "centre": "repulsive", "energy_released_eV": {"HSE06": 1.32, "DD-r²SCAN": 1.4, "HISS": 1.77, "r²SCAN": 0.25}, "Marcus's_barrier_eV": {"HSE06": 0.36, "DD-r²SCAN": 0.36, "HISS": 0.32, "r²SCAN": 0.66}, "absorbed_light_that_frees_the_carrier_eV": {"HISS": 6.28}, "no_cross_section": "No usable electron–phonon coupling was obtained."}, "agreement_between_methods": {"the_level_lies": {"in the gap's lower half": "HSE06, DD-r²SCAN, HISS and r²SCAN"}, "the_lower_barrier_on_the_curves_is": {"the electron's": "HSE06, HISS and r²SCAN"}, "the_electron's_capture_is": {"not inverted": "HSE06", "inverted": "DD-r²SCAN, HISS and r²SCAN"}, "the_hole's_capture_is": {"not inverted": "HSE06, DD-r²SCAN, HISS and r²SCAN"}, "range_of_λ_among_the_hybrids_as_percent_of_its_mean": 12}, "atoms_in_HSE06": {"orbital_that_takes_the_carrier": "By Löwdin's projections at x = 0.43 and one k-point, which can make like atoms differ, it has 48% on O7 (mostly p) and 36% on O12 (mostly p), and 5% on the half of the atoms that is furthest from the defect.", "bonds_and_near_distances_that_change_most_Å_from_+2_to_+1": ["O7–O12 1.452 → 2.557", "O12–Zr4 3.267 → 2.291", "O4–Zr1 2.632 → 3.051", "Hf2–O7 2.944 → 3.159", "O13–Zr2 2.099 → 2.235", "O11–Hf2 2.140 → 2.270", "Zr1–Mg1 4.021 → 4.122", "Hf1–Mg1 4.185 → 4.240"], "shortest_distances_between_a_vacancy's_neighbours_Å": ["Zr–Hf 3.82 → 3.82 (3.43 in the perfect crystal)", "Zr–Mg 4.02 → 4.12 (3.72 in the perfect crystal)", "Hf–Mg 4.18 → 4.24 (3.77 in the perfect crystal)"], "columns": "atom | place at x = 0, in Å from the defect's middle | move to x = 1, in Å | moments at x = 0 and 1, in μB | Bader charges likewise", "nearest_atoms": ["Mg1 | 0.51 -0.96 0.39 | 0.02 -0.03 0.00 | 0.00 0.01 | 1.77 1.77", "O1 | 1.51 -2.14 -0.94 | 0.00 -0.04 -0.01 | 0.00 0.00 | -1.43 -1.43", "O2 | -0.95 -1.72 1.61 | -0.01 0.00 0.00 | 0.00 0.02 | -1.41 -1.41", "O3 | 1.65 -2.14 1.67 | 0.04 0.02 -0.01 | 0.00 0.00 | -1.41 -1.41", "O4 | 1.64 0.52 -0.67 | 0.23 -0.15 0.19 | 0.00 0.01 | -1.44 -1.43", "O5 | -1.17 2.97 -0.89 | -0.02 0.00 -0.02 | 0.00 0.00 | -1.40 -1.41", "O6 | -1.18 -1.70 -0.97 | -0.02 -0.01 -0.01 | 0.00 0.00 | -1.40 -1.41", "O7 | 1.22 0.45 2.06 | -0.29 -0.12 0.05 | 0.00 0.78 | -0.75 -0.88", "Zr1 | 0.21 1.99 -2.33 | -0.07 0.05 -0.04 | 0.00 0.00 | 2.73 2.71", "Hf1 | -2.42 2.03 0.44 | -0.03 0.00 0.00 | 0.00 0.00 | 2.75 2.74", "O8 | -1.50 0.92 1.97 | -0.11 0.03 0.06 | 0.00 0.03 | -1.38 -1.36", "O9 | -3.02 0.33 -0.42 | -0.01 -0.02 0.00 | 0.00 0.00 | -1.38 -1.39", "O10 | -1.61 0.95 -2.88 | -0.05 0.02 -0.03 | 0.00 0.00 | -1.36 -1.37", "O11 | 1.39 3.09 -1.00 | 0.00 -0.10 0.02 | 0.00 0.00 | -1.38 -1.39", "O12 | 2.63 0.75 1.89 | 0.78 0.18 0.20 | 0.00 0.09 | -0.75 -1.33", "Zr2 | 2.69 -0.97 3.03 | 0.03 0.18 -0.12 | 0.00 0.00 | 2.71 2.73", "Zr3 | -0.01 2.10 2.88 | -0.02 -0.01 0.01 | 0.00 0.00 | 2.74 2.74", "Hf2 | 2.84 2.01 0.15 | 0.11 -0.08 0.13 | 0.00 0.00 | 2.78 2.78", "O13 | 1.40 -2.13 4.21 | 0.01 0.05 -0.03 | 0.00 0.00 | -1.37 -1.38", "Zr4 | 5.45 2.05 2.92 | -0.15 -0.06 -0.08 | 0.00 0.00 | 2.72 2.74"]}, "curves_in_HSE06": {"columns": "x | Q in u½Å | the cell's energy in eV above its own minimum, of Mg_Hf–v_O(+2) | of Mg_Hf–v_O(+1). Brackets mark a point that the curve leaves out, as one charge's electrons are changing their state there or before it, and a dash one that wasn't obtained.", "points": ["-0.29 | -1.83 | 2.662 | –", "-0.23 | -1.45 | 1.449 | –", "-0.16 | -1.03 | 0.631 | –", "-0.11 | -0.70 | 0.263 | (4.159)", "0.00 | 0.00 | 0.000 | (3.827)", "0.14 | 0.89 | 0.260 | 2.581", "0.29 | 1.78 | 0.801 | 1.491", "0.43 | 2.67 | 1.391 | 0.823", "0.57 | 3.56 | 1.891 | 0.432", "0.71 | 4.45 | 2.217 | 0.197", "0.86 | 5.34 | 2.367 | 0.055", "1.00 | 6.23 | (2.432) | 0.000", "1.24 | 7.70 | (2.681) | 0.242", "1.36 | 8.45 | (3.047) | 0.652", "1.49 | 9.25 | (3.797) | 1.465", "1.60 | 9.96 | (4.943) | 2.676"]}, "host_crystal": {"primitive_cell_Å": ["0.0000 5.0511 0.0000", "-0.0077 0.0000 5.0781", "5.2654 0.0000 -0.0080"], "supercell_matrix": [[-2, 1, -1], [1, -2, -1], [-1, -2, 1]], "nearest_image_Å": 12.5, "means_over_directions_in_r²SCAN": {"optical_permittivity": 4.88, "static_permittivity": 23.6, "mean_longitudinal_optical_phonon_meV": 83}, "masses_of_one_band_and_valley_in_HSE06": {"electron": {"density_of_states": 1.8, "harmonic_mean": 1.8}, "hole": {"density_of_states": 2.5, "harmonic_mean": 1.7}}}, "notes_on_the_results": {"notes_with_values_in_HSE06_unless_they_name_another_method": ["At the other charge's structure Mg_Hf–v_O(+2) has a lower electronic state than the one whose values are given: by 1.39 eV in HISS (net spin 2 μB).", "Mg_Hf–v_O(+1) is never the lowest charge (a negative U), by at least 0.30 eV: +2 and 0 are equal at 1.03 eV from the valence band's edge.", "When the lowest Mg_Hf–v_O(+2) was given an electron, it relaxed to a state 3.02 eV above the lowest Mg_Hf–v_O(+1).", "In HSE06, DD-r²SCAN, HISS and r²SCAN an atom moves by over 0.6 Å, so one straight vibration describes the change only roughly.", "In HISS the carrier changes its orbital on the defect between the minima. The curves keep to one orbital, so barriers beyond that change are less sure."]}, "run_times": ["HSE06 relaxation and search for lower electronic states in our DFT code, 4 runs (143 atoms): 29 to 48 s each on one H100.", "HSE06 in our DFT code: both charges' relaxations, the points of both curves, and the searches for lower electronic states (143 atoms): 274 s on one H100.", "HSE06 relaxation of the perfect supercell, and band edges in the primitive cell, in our DFT code (144 atoms): 24 s on one H200.", "HSE06 electron–phonon couplings with the band edges in our DFT code (143 atoms): 66 s on one H100.", "DD-r²SCAN in our DFT code: both charges' relaxations, the points of both curves, and the searches for lower electronic states (143 atoms): 402 s on one H100.", "DD-r²SCAN relaxation of the perfect supercell, and band edges in the primitive cell, in our DFT code (144 atoms): 24 s on one H200.", "HISS in our DFT code: both charges' relaxations, the points of both curves, and the searches for lower electronic states (143 atoms): 472 s on one H100.", "HISS relaxation of the perfect supercell, and band edges in the primitive cell, in our DFT code (144 atoms): 34 s on one H200.", "r²SCAN in our DFT code: both charges' relaxations, the points of both curves, and the searches for lower electronic states (143 atoms): 1,335 s on 32 vCPUs (AMD EPYC 9755).", "r²SCAN relaxation of the perfect supercell, and band edges in the primitive cell, in our DFT code (144 atoms): 17 s on 32 vCPUs (AMD EPYC)."]}